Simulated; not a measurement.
{"formula": "Zr2Pd3Au3", "space_group": "R32", "property": "electric field gradients and quadrupole couplings", "method": {"name": "r²SCAN", "program": "our DFT code", "known_error": "These runs use's own PAW data, which differ from the ground state's."}, "notes": ["The gradients are for atoms at rest. Vzz is the tensor's principal value of largest size. A coupling is the size of eQVzz/h, for the isotope's tabulated quadrupole moment Q (Stone, IAEA, INDC(NDS)-0833, 2021).", "Spin–orbit coupling is left out, which can move the gradients at and beside Au. In our tests it moved some heavy elements' by next to nothing, and Bi's in Bi₂Se₃ by over half."], "caution": "Some of these results are doubtful; see the notes after them.", "structure": {"cell": {"a": 7.352, "c": 8.954}, "sites": [["Zr", "6c", 0, 0, 0.2477], ["Pd", "9d", 0.2495, 0, 0], ["Au", "9e", 0.747, 0, 0.5]], "relaxed_in": "r²SCAN", "starting_structure": "a calculated one from the Alexandria database"}, "values": {"sites": {"Zr": {"Vzz_1e21_V_per_m2": 0.31, "asymmetry": 0.0, "isotope": "91Zr", "quadrupole_coupling_size_MHz": 1.31, "highest_NQR_line_MHz": 0.394}, "Pd": {"Vzz_1e21_V_per_m2": -6.51, "asymmetry": 0.04, "isotope": "105Pd", "quadrupole_coupling_size_MHz": 104, "highest_NQR_line_MHz": 31.2}, "Au": {"Vzz_1e21_V_per_m2": -21.0, "asymmetry": 0.01, "Vzz_axis": "towards a neighbouring Pd", "isotope": "197Au", "quadrupole_coupling_size_MHz": 278, "highest_NQR_line_MHz": 139}}}, "ground_state": {"method": "r²SCAN", "program": "our DFT code", "energy_above_hull_meV_per_atom": 38, "magnetic_order": "none"}, "notes_on_the_results": {"notes": ["Among the atoms of Au, Vzz lies along 3 different directions.", "By Löwdin's projections in our DFT code, Au's d orbitals hold 9.60 electrons, and dxy + dx²−y² − (dxz + dyz)/2 − dz² is +0.02, with z along the axis of Vzz. These counts move charge from anions to cations, so they compare only between sites with like neighbours, and to about 0.03 electron. A positive imbalance makes Vzz more positive, but uneven p orbitals, which aren't counted, often outweigh it.", "The gradient at Pd is what is left of large parts that cancel. In our repeats of gradients over 0.3 × 10²¹ V/m² that passed our other checks, our DFT code's and VASP's sizes differed by over a quarter at 3 of 36 sites of Pd.", "The gradient at Au is less sure than the known error says. Those of linear gold(I) were 11 to 38% too small, and those of square-planar gold(III) up to 1.9 mm/s off, most of all where the measured one is near zero.", "At Zr and Pd, a coarser mesh of k-points may change the gradient by up to a quarter, or by 0.04 × 10²¹ V/m² where it is small."]}, "run_times": {"this_property": ["Our DFT code, r²SCAN single point with electric field gradients (8 atoms, 2,916 k-points): 1.7 min on 4 vCPUs (Intel Xeon).", "Our DFT code, r²SCAN single point with electric field gradients on a coarser k-mesh as a check (8 atoms, 1,372 k-points): 62 s on 4 vCPUs (Intel Xeon).", "Our DFT code, r²SCAN single point (8 atoms, 686 k-points): 39 s on 4 vCPUs (AMD EPYC).", "Together these used 13 vCPU-minutes."]}}